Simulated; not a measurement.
{"formula": "Bi12SnO20", "space_group": "I23", "property": "point defect", "of": {"defect": "interstitial O"}, "method": {"name": "HSE06 supercell at one k-point, with the atoms held where r²SCAN left them after a search in PBEsol, and corrected for its size", "program": "VASP 6.6.1, with our DFT code for the band gap and the permittivities, and pydefect 0.10.1 for the correction", "known_error": "This sort of defect wasn't checked systematically, but donors' levels deeper than 0.1 eV were 0.3 eV from measured ones on average, and anion vacancies' 0.5 eV."}, "notes": ["Only its likeliest places were calculated, so a lower one may have been missed. Only the nearest neighbours are listed, so longer bonds may be left out.", "In such a compound of Bi, HSE06's gap may be too wide as well as too narrow, and the levels' depths err with it.", "The remaining notes are on the crystal's structure and ground state.", "With spin–orbit coupling a gap in r²SCAN is usually too narrow, so it needn't be nearer the real one than the gap without."], "caution": "Some of these results are doubtful; see the notes after them.", "values": {"host_band_gap_eV": 3.52, "stable_charges": [2, 0, -2], "transition_levels": [{"charges": "+2/0", "above_valence_band_eV": 0.89, "below_conduction_band_eV": 2.62}, {"charges": "0/-2", "above_valence_band_eV": 1.64, "below_conduction_band_eV": 1.88}]}, "structure": {"cell": {"a": 10.26}, "sites": [["Bi", "24f", 0.0153, 0.1767, 0.3198], ["Sn", "2a", 0, 0, 0], ["O", "8c", 0.1888, 0.1888, 0.1888], ["O", "8c", 0.3894, 0.3894, 0.3894], ["O", "24f", 0.0119, 0.3661, 0.7455]], "relaxed_in": "r²SCAN", "starting_structure": "a calculated one from the Materials Cloud three-dimensional crystals database, as copied in the data set Massive Atomic Diversity"}, "ground_state": {"method": "r²SCAN", "program": "our DFT code", "energy_above_hull_meV_per_atom": 16, "magnetic_order": "none"}, "notes_on_the_results": {"notes": ["Charges from +2 to −2 were calculated, in a supercell of 66 atoms whose images lie 10.3 Å apart. There, at one mean-value k-point, away from Γ, VASP relaxed 14 defect structures with PBEsol, and then, with r²SCAN, the best at each charge that the defect held. A relaxation stops, often at its first step in the second functional, once it is predicted to gain under 4 meV more in the first or 8 meV in the second, and that gain is counted. One that runs out of steps may have up to 50 meV left. The size correction (after Kumagai and Oba) uses a static permittivity of 39.", "VASP then ran HSE06 on six of the defect's structures and on the perfect cell, with the atoms held. Those are the states that were stable in r²SCAN or might become so, and the hybrid hasn't tested any other charge. The valence-band top is the perfect cell's highest level, moved by r²SCAN's step from its k-point to the true top, and the gap of 3.5 eV is HSE06's by our DFT code. These values leave out spin–orbit coupling, which narrows the ground state's gap by 0.28 eV.", "As the Fermi level rises through the gap, the defect's charge goes from +2 to 0, then −2. (+2/0) lies 0.89 eV above the valence-band top and 2.62 eV below the conduction-band bottom. It takes more than one electron at once (negative U), and there the charge +1 lies 0.42 eV higher. (0/−2) lies 1.64 eV above the valence-band top and 1.88 eV below the conduction-band bottom. It takes more than one electron at once (negative U), and there the charge −1 lies 0.17 eV higher.", "Counting from the valence-band top, the study from r²SCAN's energies, in the same gap, has (+2/0) at 1.03 eV; (0/−2) at 1.52 eV.", "At a charge of −2, it has 4 Bi at 2.41 Å and 4 O at 2.92 Å. At a charge of 0, it has 1 O at 1.46 Å. At a charge of +2, it has 2 Bi at 2.08 Å.", "At a charge of 0, HSE06 leaves a force of 1.1 eV/Å, net of any in the perfect cell, on an atom, so that state might gain up to some tenths of an eV by relaxing.", "The remaining notes are on the crystal's structure and ground state.", "The ground state's band edges weren't searched for again with spin–orbit coupling, so its gap with that may be too wide.", "Without spin–orbit coupling, a wide gap in r²SCAN of an oxide of Bi is typically within about 10% of the measured edge of absorption."]}, "run_times": {"this_property": ["Our DFT code, r²SCAN single point (33 atoms, 5×5×5 k-mesh): 16 s on 16 vCPUs (AMD EPYC).", "Our DFT code, HSE06 single point with band energies (33 atoms, 3×3×3 k-mesh, bands at 1 k-point): 96 s on 16 vCPUs (AMD EPYC).", "Our DFT code, r²SCAN single point with band energies (33 atoms, 32 k-points, bands at 4 k-points): 24 s on 4 vCPUs (AMD EPYC).", "Our DFT code, r²SCAN DFPT Γ-point phonons, permittivity and Born charges with their ground state (33 atoms, 3×3×3 k-mesh, further k-points of its own for the field's response): 2.4 min on 16 vCPUs (AMD EPYC).", "pydefect, finite-size charge corrections, 28 runs: 2 to 3 s each on 4 vCPUs, summing to 70 s.", "Its runs, timed or not, include those on the perfect crystal, and the semilocal search for the defect's structures."]}}